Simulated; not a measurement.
{"what": "Modifying a surface, as before an etch: added HF, on Ge(110), with one H on each top Ge atom", "coverage": "3 HF molecules in the cell, which is 2.2 per nm², or 1/2 for each (1×1) cell of the unreconstructed face", "series": "The coverage changes, through 1, 2, 3, 4 and 6 in the cell.", "method": "Plane-wave PAW DFT in our DFT code, with a smooth cutoff centred on 570 eV, a Γ-centred 3×3 mesh, a dipole correction, and Gaussian smearing of 0.02 eV, extrapolated to zero. Slabs and gases were relaxed in r²SCAN+rVV10. RPBE, rev-vdW-DF2 and HSE06 are single points on the r²SCAN+rVV10 structures and lattice, and of those only rev-vdW-DF2 has dispersion. The cell keeps the untreated lattice, so a modified layer can be strained. Energies have no zero-point, thermal or spin–orbit terms, and none is a barrier. Each slab's energy had a search for lower electronic states, spin-polarised ones included (a lighter one in HSE06). Each gas is the lowest of a few shapes, in each functional's own lowest spin, which needn't be the measured ground state.", "starting_surface": "Ge₆₀H₂₄, over 135.8 Å². The slab was cut from the bulk crystal, with 5 atomic layers and an H-capped back. The lowest layer and its H are held.", "search": "Basin hopping with short anneals, on the learned potentials PET-MAD-XS and PET-MAD-S (1.6), which have no spin, tried 7,881 structures, with the added atoms on the surface, in its bonds and beneath it. From the lowest, 400 more were tried on another learned potential. In at least one round the lowest there didn't count, as part of its layer had come off or stood too high. The lowest structures on like materials, at a neighbouring coverage (after a further search), with other added elements and at a lower coverage (with whole molecules added) were also tried here, first on a learned potential. The structure shown was missed by this coverage's own search, and made by adding whole molecules to a lower coverage's lowest. The surface's own atoms could move, but none was added or lost. A structure didn't count if a molecule had come off (but for a hydride that hydrogen bonds hold), if two like added atoms had bonded, if one lay among the held atoms, or if it stood over 6 Å above the starting top. DFT calculated 22 of them and relaxed 18, with PET-MAD-S choosing the optimiser's steps. The lowest in this cell needn't be the real surface's form, nor one that it can reach.", "known_errors": "This kind's check against measurements passed for structures, and missed for energies and levels. In r²SCAN+rVV10, 25 bond lengths of adatoms on metals, Si and Ge were off by a mean 1.3% (0.03 Å), and the commonest site was right in all 30 layers, though for I on Ni(100) the lowest structure was a rebuilt one, and not the measured overlayer. It overbound H, O, Cl and I on metals by a mean 12% of the bond to the free atom (0.41 eV in 14 cases, against a mark of 8%), and by 28% in the four with a halogen. On those 14, rev-vdW-DF2 erred by 12% and RPBE by 5%. They take the lowest calculated coverage, which can be below the measured one. In r²SCAN+rVV10, eight changes of a work function, ionisation energy or electron affinity were off by a mean 38% (0.51 eV, against a mark of 25%), and 11 of 12 measured signs were right. The largest error was 87% (2.6 eV), for O on diamond, where the search found a rebuilt layer that the real surface needn't have. No binding energy was checked on a semiconductor. Against nine measured enthalpies of reactions among main-group gases, the bare electronic energies were off by a mean 2% (0.16 eV) in r²SCAN+rVV10, 8% in RPBE, 5% in rev-vdW-DF2 and 2% in HSE06. Against four of tungsten's fluorides, which also lack spin–orbit coupling, r²SCAN+rVV10 overbound by a mean 7% (0.9 eV). Removal energies haven't been checked against measurements, and aren't etch rates. They can jump by several eV between coverages, with how well the hole heals. Of about 1,600 whose remaining atoms another calculation also reached, a fifth were over 10% lower with the rest in its lowest known form. RPBE's removal energies can be far below the others'. In one test each on Si, TiN and HfO₂, relaxing the slabs in RPBE at its own volume raised them by 1, 5 and 19% (up to 0.65 eV), which closed under a fifth of that difference. A second search, twice as hard and from another seed, ended over 0.05 eV a cell above or below the first in 3 of 78 plain overlayers, and in 33 of 76 rebuilt layers. Those 33 differed by a median 3% of the mean reaction energy (0.04 eV), and four by over 10%. On the same structures and one k-point, VASP differed from our DFT code by a mean 0.7% in both 173 reaction energies (0.01 eV) and 100 removal energies (0.03 eV). Lower structures can still have been missed. A rebuilt layer's shift of levels depends on the structure that its search ended in, which all the methods share. In 76 such layers a second search moved it by a mean 22% (0.24 eV) in r²SCAN+rVV10, and by up to 2 eV, with a change of sign. It moved 78 plain overlayers' shifts by a mean 4%, and seven of those by 0.05 to 0.5 eV.", "lowest_structure_in_r²SCAN+rVV10": "Back bonds broken in the cell: 1. Added atoms that lie beneath a neighbour, other than H on N, O or a halogen: 0. Atoms other than H, N, O, S and halogens that lie over 1.2 Å from the starting places that they best match: 1 Ge (up to 1.3 Å). Still whole: 2 of the 3 HF. A whole HF that only dispersion holds didn't count, and might be lower.", "reaction_energies_eV (negative is downhill)": [{"reaction": "HF(g) → HF(surface, split or whole)", "mean_from_the_starting_surface": {"r²SCAN+rVV10": -0.29, "RPBE": -0.08, "rev-vdW-DF2": -0.26, "HSE06": -0.15}, "methods_on_its_sign": "they agree", "mean_from_2_to_3_in_the_cell": {"r²SCAN+rVV10": -0.54, "RPBE": -0.3, "rev-vdW-DF2": -0.5, "HSE06": -0.42}}], "taking_off_an_atom": {"about": "The energy to take one atom of the surface into the gas, alone or with ligands from within 5 Å. PET-MAD-S ranked up to 12 unlike atoms that have enough within that reach, mostly with only their own and the nearest others, and DFT relaxed what the easiest of those left behind. That had no further search, so each value is an upper bound on its reaction's energy in this cell. A lone atom was taken from a modified site. Bonds and moves are net changes, since a like atom can drop into the hole. Only these products were tried.", "from_the_starting_surface": [{"leaves_as": "GeH(g)", "its_unpaired_electrons_in_r²SCAN+rVV10": 1, "energy_eV": {"r²SCAN+rVV10": 5.27, "RPBE": 4.0, "rev-vdW-DF2": 4.51, "HSE06": 5.09}, "methods_on_the_sign": "they agree", "bonds_cut": {"Ge–Ge": 3}, "net_bonds_gained_by_the_rest": {"Ge–Ge": 2}, "its_ligands": "It had 1 of its 1 ligand already.", "atoms_tried": 2, "largest_move_of_the_rest_Å": 1.29, "doubts": ["Some of these results are doubtful; see the notes after them."], "notes_on_the_results": {"doubts": ["It has little or no gap in r²SCAN+rVV10, and the mesh was chosen for a slab with one."]}}], "gave_no_value": ["GeF₂", "GeHF"]}, "the_modified_layer": {"about": "All in r²SCAN+rVV10, as means over each group. For the surface's own atoms, two numbers are the values before and after the modification. Bonds are judged by distance. A back bond joins two of the starting surface's atoms, other than H and terminal groups, and counts as broken once it's 25% longer or another atom has gone into it. ICOHP (more negative for a stronger covalent bond, and not a bond energy) and the bond order ICOBI come from our DFT code's own, still provisional projection, and compare only between bonds of the same elements. Bader's charges are left out where their basins are in doubt. Löwdin's depend on the projection, and show only trends.", "added_atoms": [{"atoms": "2 F, bonded to 1 H", "height_over_those_Å": 0.06, "Bader_charge_e": -0.78, "Löwdin_charge_e": -0.47, "F–H": {"length_Å": 0.952, "ICOHP_eV": -8.98, "ICOBI": 0.62}}, {"atoms": "1 F, bonded to 1 Ge", "height_over_those_Å": 1.55, "Bader_charge_e": -0.75, "Löwdin_charge_e": -0.48, "F–Ge": {"length_Å": 1.831, "ICOHP_eV": -5.59, "ICOBI": 0.53}}, {"atoms": "2 H, bonded to 1 F", "height_over_those_Å": -0.06, "Bader_charge_e": 0.76, "Löwdin_charge_e": 0.49, "H–F": {"length_Å": 0.952, "ICOHP_eV": -8.98, "ICOBI": 0.62}}, {"atoms": "1 H, bonded to 1 Ge", "height_over_those_Å": 1.25, "Bader_charge_e": -0.36, "Löwdin_charge_e": -0.08, "H–Ge": {"length_Å": 1.558, "ICOHP_eV": -5.79, "ICOBI": 0.85}}], "lowest_and_highest_added_atom_over_the_starting_top_Å": [-2.06, 2.41], "mean_distance_to_the_nearest_like_added_atom_Å": {"F": 2.48, "H": 3.26}, "the_surface's_atoms": [{"atoms": "1 Ge, bonded to 1 F of the added atoms", "rise_Å": 1.03, "Bader_charge_e": [0.31, 0.9], "change_of_Löwdin_charge_e": 0.51, "back_bonds_an_atom": {"before": 3.0, "kept": 2.0, "broken": 1.0}, "kept_back_bonds": {"to": "Ge", "length_Å": [2.431, 2.446], "ICOHP_eV": [-5.32, -5.4], "ICOBI": [0.921, 0.897]}}, {"atoms": "1 Ge, bonded to 1 H of the added atoms", "rise_Å": -0.08, "Bader_charge_e": [0.0, 0.28], "change_of_Löwdin_charge_e": 0.09, "back_bonds_an_atom": {"before": 4.0, "kept": 3.0, "broken": 1.0}, "kept_back_bonds": {"to": "Ge", "length_Å": [2.447, 2.439], "ICOHP_eV": [-5.27, -5.31], "ICOBI": [0.892, 0.904]}}], "broken_back_bonds_in_the_cell": 1, "held_by_hydrogen_bonds_alone": {"HF": 2}}, "levels_eV": {"about": "The edges are the highest filled and lowest empty levels on the mesh, from the vacuum over the top face. The whole slab's are often states of its untreated back, so the upper half's take only levels with a third or more of their weight above about the starting slab's middle, and can jump by 1 eV or more as a level crosses that share. They are a thin slab's, which may be surface states, and aren't the bulk's ionisation energy or electron affinity.", "edges": {"r²SCAN+rVV10": {"before": {"whole_slab": [-4.43, -3.41], "upper_half": [-4.43, -3.41]}, "after": {"whole_slab": [-5.1, -4.08], "upper_half": [-5.1, -4.08]}}, "HSE06": {"before": {"whole_slab": [-4.59, -3.19], "upper_half": [-4.59, -3.19]}, "after": {"whole_slab": [-5.28, -3.88], "upper_half": [-5.28, -3.88]}}}, "rise_of_the_vacuum_level_over_the_held_atoms'_potential": {"r²SCAN+rVV10": 0.66, "RPBE": 0.64, "rev-vdW-DF2": 0.64, "HSE06": 0.67}}, "other_structures": {"others_that_r²SCAN+rVV10_relaxed_to_within_0.01_to_0.2_eV_a_cell": 0, "some_with_other_sites_or_bonds (which needn't be the next lowest)": [{"r²SCAN+rVV10_energy_above_this_one_eV_a_cell": 0.29, "added_atoms": "3 H bonded to 1 Ge; 2 F bonded to 1 Ge; 1 F bonded to 1 Ge, with at least one of those over 0.6 Å above it. Broken bonds of the surface's own: 4. New ones: 1."}, {"r²SCAN+rVV10_energy_above_this_one_eV_a_cell": 0.4, "added_atoms": "3 F bonded to 1 Ge; 3 H bonded to 1 Ge. Broken bonds of the surface's own: 3."}]}, "structure": {"about": "Relaxed in r²SCAN+rVV10, in Cartesian Å, and without its 48 deepest atoms.", "cell": [[12.0, 0.0, 0.0], [0.0, 11.313, 0.0], [0.0, 0.0, 30.0]], "added": ["F 10.40 5.17 14.86", "H 11.04 5.75 14.42", "H 10.20 3.66 14.37", "F 10.06 2.78 14.06", "F 0.01 6.67 13.77", "H 12.00 9.05 10.39"], "others": ["H 11.99 9.06 12.82", "H 8.03 9.36 12.47", "H 3.97 9.37 12.46", "H 10.01 0.51 12.46", "H 7.94 3.72 12.46", "H 4.03 3.69 12.46", "H 6.00 6.23 12.46", "H 5.99 0.53 12.45", "H 2.00 0.53 12.44", "H 0.06 3.77 12.43", "H 2.54 5.85 12.36", "H 9.45 5.85 12.35", "Ge 11.99 7.65 12.22", "Ge 2.13 6.90 11.30", "Ge 9.86 6.89 11.29", "Ge 10.00 1.45 11.25", "Ge 7.99 2.82 11.22", "Ge 0.01 2.83 11.22", "Ge 2.00 1.44 11.20", "Ge 8.02 8.48 11.20", "Ge 3.98 8.48 11.20", "Ge 4.01 2.81 11.20", "Ge 6.00 7.11 11.20", "Ge 6.00 1.42 11.19", "Ge 9.99 0.05 9.25", "Ge 6.00 5.66 9.23", "Ge 6.00 11.30 9.23", "Ge 8.00 4.23 9.23", "Ge 4.00 4.24 9.22", "Ge 8.02 9.91 9.22", "Ge 2.01 0.02 9.22", "Ge 3.99 9.90 9.22", "Ge 0.00 4.22 9.22", "Ge 1.99 5.64 9.21", "Ge 10.01 5.64 9.21", "Ge 11.99 9.97 9.14"]}, "run_times": ["r²SCAN+rVV10 relaxation of the starting surface in our DFT code, with other functionals' single points (84 atoms): 1,181 s on 16 vCPUs (AMD EPYC).", "r²SCAN+rVV10 relaxations of a gas in our DFT code, with other functionals' single points, 2 runs (2 atoms): 582 to 1,851 s each on 8 vCPUs (AMD EPYC).", "relaxations with the treatment undone, on the learned potential PET-MAD-S (1.6): 38 s on 16 vCPUs (AMD EPYC 9755).", "r²SCAN+rVV10 relaxations of the surfaces that products leave behind, in our DFT code, with other functionals' single points, 2 runs (82 to 87 atoms): 1,580 to 3,406 s each on 16 vCPUs (AMD EPYC, AMD EPYC 9755).", "HSE06 single points in our DFT code, from r²SCAN+rVV10's states, 2 runs (84 to 90 atoms): 76 to 108 s each on one H100.", "a look for atoms to remove, on the learned potential PET-MAD-S (1.6), 2 runs: 17 to 68 s each on 16 vCPUs (AMD EPYC 9755, Intel Xeon).", "basin hopping on the learned potentials PET-MAD-XS and PET-MAD-S (1.6), 5 runs (90 atoms): 888 to 1,120 s each on 16 vCPUs (AMD EPYC, Intel Xeon).", "random changes to structures, with no calculation, 2 runs: 6 to 7 s each on 4 vCPUs (AMD EPYC).", "relaxations with a learned potential, and not DFT, 6 runs (90 atoms): 1 to 28 s each on one shared H100.", "r²SCAN+rVV10 relaxations of a coverage's candidates in our DFT code, with other functionals' single points, 2 runs (90 atoms): 3,260 to 3,954 s each on 16 vCPUs (AMD EPYC, AMD EPYC 9755)."]}